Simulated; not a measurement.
{"formula": "Fe2Pt8In", "space_group": "C2/m", "property": "plasma frequency and Fermi velocity", "method": {"name": "r²SCAN", "program": "The DFT code and BoltzTraP2 26.3.1", "known_error": "In our tests on 28 metals, its plasma frequencies missed the measured ones by 13% in the median and were mostly too high, most of all in the magnets Fe and FeSn, at 1.7 and 2.6 times the measured."}, "notes": ["BoltzTraP2 interpolated the bands from 2740 irreducible k-points. The sums over the Fermi surface are at 300 K, without spin–orbit coupling. The plasma frequency is Drude's, unscreened. All electrons are taken to have one mean free path λ, which isn't calculated. Correlations that make electrons heavier are left out.", "These are the figures of the magnetic order that is given, and can change much with that order.", "The remaining notes are on the crystal's structure and ground state.", "r²SCAN puts the magnetic metals Cr, Fe and Co too low in energy beside many of their compounds, so one that has been made can seem unstable, most of all where that element is among its competing phases.", "r²SCAN can give a metal moments that are too large, or that the real one lacks, and can choose the wrong order."], "values": {"plasma_frequency_eV": 3.41, "rms_fermi_velocity_1e5_m_per_s": 3.23, "resistivity_times_mean_free_path_1e-16_ohm_m2": 16.9, "lowest_plasma_frequency_eV": 3.11, "highest_plasma_frequency_eV": 3.61, "resistivity_times_mean_free_path_along_best_axis_1e-16_ohm_m2": 14.6, "resistivity_times_mean_free_path_along_worst_axis_1e-16_ohm_m2": 20.5, "spin_polarisation_of_current_percent": 41}, "structure": {"cell": {"a": 14.066, "b": 3.961, "c": 6.268, "beta": 106.1}, "sites": [["Fe", "4i", 0.2752, 0, 0.3505], ["Pt", "4i", 0.1008, 0, 0.4647], ["Pt", "4i", 0.1828, 0, 0.9198], ["Pt", "4i", 0.3526, 0, 0.7913], ["Pt", "4i", 0.4523, 0, 0.2782], ["In", "2a", 0, 0, 0]], "relaxed_in": "r²SCAN", "starting_structure": "a calculated one from the Alexandria database"}, "ground_state": {"method": "r²SCAN", "program": "dft", "energy_above_hull_meV_per_atom": 55, "magnetic_order": "ferromagnetic"}, "notes_on_the_results": {"notes": ["The plasma frequency is 3.61 eV along [10−1], 3.48 along b and 3.11 at 22° from the normal to the ab plane, with a root mean square of 3.41.", "The resistivity times λ is 14.6 × 10⁻¹⁶ Ω m² along b, 16.5 at 5° from [10−1] and 20.5 at 26° from the normal to the ab plane, with a harmonic mean of 16.9.", "The mean plasma frequency is 2.86 eV for the majority spin and 1.85 eV for the minority spin, which add in squares. In these sums the two spins have 0.22 and 0.43 states per eV and atom, with root-mean-square velocities of 4.67 and 2.15 × 10⁵ m/s. With one relaxation time, the current's spin polarisation is 41%, in favour of the majority spin."]}, "run_times": {"this_property": ["r²SCAN single point with band energies, 15 runs (11 atoms, 640 k-points, spin-polarised): from 34 s (bands at 316 k-points) to 72 s (bands at 320 k-points) on 16 vCPUs, summing to 12 min.", "BoltzTraP2, band interpolation and Boltzmann transport, 4 runs (11 atoms, 15 bands): from 8 s (128 irreducible k-points) to 47 s (2,740 irreducible k-points) on 4 vCPUs (AMD EPYC), summing to 81 s.", "Together these used 3.3 vCPU-hours."]}}